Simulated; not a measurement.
{"formula": "YPdGe3", "space_group": "P2/m", "property": "electric field gradients and quadrupole couplings", "method": {"name": "r²SCAN", "program": "our DFT code", "known_error": "In our tests on 74 crystals, 83 quadrupole couplings of various elements lay typically 10% from the measured ones, and within 25% four times in five, though small ones can be far off."}, "notes": ["The gradients are for atoms at rest. Vzz is the tensor's principal value of largest size. A coupling is the size of eQVzz/h, for the isotope's tabulated quadrupole moment Q (Stone, IAEA, INDC(NDS)-0833, 2021). A site's number counts its element's sites in the structure's order.", "The gradient at Pd is what is left of large parts that cancel. In our repeats of gradients over 0.3 × 10²¹ V/m² that passed our other checks, our DFT code's and VASP's sizes differed by over a quarter at 3 of 36 sites of Pd and 12 of 55 of Pt."], "caution": "Some of these results are doubtful; see the notes after them.", "structure": {"cell": {"a": 4.28, "b": 4.107, "c": 11.316, "beta": 100.7}, "sites": [["Y", "2m", 0.1722, 0, 0.3388], ["Pd", "2n", 0.355, 0.5, 0.7733], ["Ge", "2m", 0.4752, 0, 0.107], ["Ge", "2n", 0.0707, 0.5, 0.1107], ["Ge", "2n", 0.2789, 0.5, 0.5568]], "relaxed_in": "r²SCAN", "starting_structure": "a calculated one from the Alexandria database"}, "values": {"sites": {"Y": {"Vzz_1e21_V_per_m2": 1.25, "asymmetry": 0.21}, "Pd": {"Vzz_1e21_V_per_m2": -4.71, "asymmetry": 0.37, "isotope": "105Pd", "quadrupole_coupling_size_MHz": 75.1, "highest_NQR_line_MHz": 22.0}, "Ge1": {"Vzz_1e21_V_per_m2": 5.8, "asymmetry": 0.86, "Vzz_axis": "at 82° to its shortest bond (to Ge)", "isotope": "73Ge", "quadrupole_coupling_size_MHz": 27.5, "highest_NQR_line_MHz": 4.3}, "Ge2": {"Vzz_1e21_V_per_m2": -6.92, "asymmetry": 0.74, "Vzz_axis": "at 30° to its shortest bond (to Pd)", "isotope": "73Ge", "quadrupole_coupling_size_MHz": 32.8, "highest_NQR_line_MHz": 5.22}, "Ge3": {"Vzz_1e21_V_per_m2": 10.1, "asymmetry": 0.53, "Vzz_axis": "along a", "isotope": "73Ge", "quadrupole_coupling_size_MHz": 48.0, "highest_NQR_line_MHz": 7.83}}}, "ground_state": {"method": "r²SCAN", "program": "our DFT code", "energy_above_hull_meV_per_atom": 46, "magnetic_order": "none"}, "notes_on_the_results": {"notes": ["By Löwdin's projections, Ge1's p orbital along the axis of Vzz holds 0.87 electrons, and the two across it 0.93 each on average; Ge2's p orbital along the axis of Vzz holds 0.98 electrons, and the two across it 0.87 each on average; Ge3's p orbital along the axis of Vzz holds 0.84 electrons, and the two across it 1.10 each on average. These counts move charge from anions to cations, so they compare only between sites with like neighbours, and to about 0.03 electron. In our tests such counts followed large changes of a gradient, but not always those of about 10%.", "At Y and Pd, a coarser mesh of k-points may change the gradient by up to a quarter, or by 0.04 × 10²¹ V/m² where it is small.", "Where the asymmetry is near 1, Vzz's sign and axis say little."]}, "run_times": {"this_property": ["Our DFT code, r²SCAN single point with electric field gradients, 2 runs (10 atoms): 13 s (1,040 k-points) and 21 s (2,112 k-points) on 16 vCPUs (AMD EPYC).", "Our DFT code, r²SCAN single point (10 atoms, 480 k-points): 10 s on 16 vCPUs (AMD EPYC).", "Together these used 12 vCPU-minutes."]}}